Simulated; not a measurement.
{"formula": "K2Hf2O5", "space_group": "Pnna", "property": "lattice thermal conductivity", "of": {"temperature_K": 600}, "method": {"name": "the phonons' Boltzmann equation with three-phonon, four-phonon and isotope scattering, and wave-like tunnelling between branches, on forces from r²SCAN", "program": "The DFT code, phono3py 4.13 and FourPhonon 1.3, with our own scripts for the force constants", "known_error": "In our tests near 300 K, some in PBEsol, crystals that were too anharmonic for this method or had imaginary modes came out at 0.3 to 4 times the measured value."}, "notes": ["The crystal is taken as perfectly ordered, and any mixing of its elements on one kind of site, as in a solid solution, would usually lower the conductivity, and greatly if their masses differ widely.", "Wavevectors q are in the reciprocal axes of the conventional cell.", "The values leave out spin–orbit coupling.", "The remaining notes are on the crystal's structure and ground state.", "The gap in r²SCAN is typically 20 to 30% too narrow, by our tests."], "caution": "Some of these results are doubtful; see the notes after them.", "structure": {"cell": {"a": 5.812, "b": 10.7, "c": 8.692}, "sites": [["K", "8e", 0.0678, 0.1668, 0.0751], ["Hf", "8e", 0.0324, 0.0763, 0.6598], ["O", "4c", 0.25, 0, 0.2456], ["O", "4c", 0.25, 0, 0.8245], ["O", "4d", 0.4932, 0.25, 0.25], ["O", "8e", 0.1276, 0.6066, 0.9493]], "relaxed_in": "r²SCAN", "starting_structure": "a calculated one from the Materials Project"}, "values": {"conductivity_W_per_m_K": null}, "ground_state": {"method": "r²SCAN", "program": "dft", "energy_above_hull_meV_per_atom": 5, "magnetic_order": "none"}, "notes_on_the_results": {"notes": ["The conductivity isn't settled, since at 600 K the calculated widths of its phonons are on average 9.8% of their frequencies, and we trust this perturbation theory only up to 8%. The fitted force constants give no imaginary phonon.", "The solution itself came to 1.26 W/(m K), as a mean over directions. That and the figures below may be far off, and count as no values. In our tests, crystals that were too anharmonic mostly came out at 0.4 to 0.9 times their measured conductivities, but CuI at 4 times. The force constants were fitted to the forces in 40 randomly displaced supercells, with Born charges found by perturbation theory with r²SCAN.", "By direction, the solution came to 1.30 W/(m K) along a, 1.34 along b and 1.13 along c.", "The heat capacity is 2.61 MJ/(m³ K). In displacements as large as classical thermal motion's, the cubic forces are 22% of the harmonic ones. The strongest bonds set that figure, which says little of a loosely held atom. Over all the modes, most of which carry little heat, the phonons' widths are on average 9.8% of their frequencies. Four-phonon collisions make 15% of the scattering of those that carry the heat.", "Half of the heat is carried by phonons below 48 cm⁻¹, and nine tenths below 491, in a spectrum that reaches 787. Half is carried by free paths of over 4.5 nm, in modes that hold 0.54% of the heat capacity. Half is carried by phonons that are faster than 2.3 km/s, and half by those that live longer than 2.0 ps. These medians follow whichever modes still carry the heat, so more scattering can raise them.", "By frequency, in steps of 100 cm⁻¹ from zero, the shares of the heat are 68, 10, 4, 5, 4, 2 and 4%, with 3% above 700. By branch, counted from the lowest at each wavevector, the first 6 carry 20, 21, 12, 2, 0 and 1%, and the other 102 together 43%.", "These are the 8 modes with the largest shares of the heat on this mesh of 175 wavevectors, each with its number of equivalent wavevectors, its frequency, speed and lifetime, and their joint share: branch 3 at q = (1/7, 0, 0), ×2, 44 cm⁻¹, 5.0 km/s, 5.2 ps, 4.0%; branch 1 at q = (0, 0, 1/5), ×2, 19 cm⁻¹, 2.4 km/s, 24 ps, 4.0%; branch 1 at q = (0, 1/5, 1/5), ×4, 24 cm⁻¹, 2.3 km/s, 16 ps, 3.9%; branch 2 at q = (0, 0, 1/5), ×2, 24 cm⁻¹, 2.8 km/s, 17 ps, 3.8%; branch 2 at q = (0, 1/5, 0), ×2, 19 cm⁻¹, 3.0 km/s, 19 ps, 3.6%; branch 3 at q = (0, 1/5, 0), ×2, 33 cm⁻¹, 5.0 km/s, 5.7 ps, 3.0%; branch 2 at q = (0, 1/5, 1/5), ×4, 24 cm⁻¹, 2.3 km/s, 12 ps, 2.9%; branch 2 at q = (1/7, 0, 0), ×2, 21 cm⁻¹, 2.6 km/s, 12 ps, 2.4%. The modes nearest Γ also stand for the longer waves that the mesh misses, so their shares, and those of the lowest frequencies, depend on the mesh. The four-phonon rates are sampled at random, so the lifetime and share of a mode that is scattered mostly that way can be far off.", "It would be 11% higher without four-phonon scattering, the same with one isotope of each element, and the same by relaxation times, which treat every collision as resisting the flow. Tunnelling between modes gives 52% of it, or 0.65 W/(m K), which is left out of the shares of the heat above. Our own correction for the longest sound waves, which phono3py's mesh samples poorly, gives 8% of the conductivity. In grains of 100 nm, whose walls scatter every phonon, it is 1.17 W/(m K), or 93% as much. That includes 0.65 W/(m K) of tunnelling, which was calculated again with the walls' scattering added to the modes' widths. Of the heat in those grains, tunnelling aside, half is carried below 62 cm⁻¹ and nine tenths below 526, and the lowest three branches carry 46%. With tunnelling, the conductivity within such a grain is 1.24 W/(m K) along a, 1.26 along b and 1.02 along c. Tunnelling isn't calculated again for the mean values without four-phonon scattering and with one isotope of each element, but is held at 0.65 W/(m K).", "By the fitted force constants, the lowest optical mode at Γ is 40 cm⁻¹, moving the atoms mostly along a, with 49% of its kinetic energy on Hf, 40% on K and 11% on O; and the lowest mode of the waves that double the cell, at q = (0, 1/2, 0), is 34 cm⁻¹, moving the atoms mostly along a, with 61% of its kinetic energy on Hf, 27% on K and 12% on O. Under 40 cm⁻¹ the fit can be off by tens of cm⁻¹, and can hide a weak instability. A mode can be low because its atoms are heavy, so these shares needn't show which atom is held most loosely.", "At 600 K its phonons are strongly damped. Heat then also shifts their frequencies, which is left out, and can change the value by a third or more.", "A separate calculation of its harmonic spectrum, by frozen waves, found no imaginary mode at its own wavevectors."]}, "run_times": {"this_property": ["Drawing of randomly displaced supercells: 4 s on 4 vCPUs (AMD EPYC).", "r²SCAN single point, 44 runs: from 10 s (108 atoms, 2 k-points) to 1.9 min (180 atoms, 4 k-points) on 16 vCPUs, summing to 33 min.", "r²SCAN DFPT permittivity and Born charges with their ground state (36 atoms, 24 k-points, further k-points of its own for the field's response): 37 s on 16 vCPUs (Intel Xeon).", "phono3py and FourPhonon, phonon Boltzmann transport with three-phonon scattering and randomly sampled four-phonon processes, after a fit of force constants to given forces (36 atoms, 175 three-phonon q-points): 7.8 min on 16 vCPUs (AMD EPYC).", "Together these used 11 vCPU-hours."]}}